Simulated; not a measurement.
{"formula": "RaSrBiAt", "space_group": "R3m", "property": "electric field gradients and quadrupole couplings", "method": {"name": "r²SCAN+rVV10", "program": "dft", "known_error": "In our tests on 74 crystals, 83 quadrupole couplings of various elements lay typically 10% from the measured ones, and within 25% four times in five, though small ones can be far off."}, "notes": ["The gradients are for atoms at rest. Vzz is the tensor's principal value of largest size. A coupling is the size of eQVzz/h, for the isotope's tabulated quadrupole moment Q (Stone, IAEA, INDC(NDS)-0833, 2021, and for Bi arXiv:2503.19488). The gradients are calculated with harder PAW data than usual, which can change the gradients at elements other than Bi by about a tenth.", "Spin–orbit coupling is left out, which can move the gradients at and beside Bi and At. In our tests it moved some heavy elements' by next to nothing, and Bi's in Bi₂Se₃ by over half.", "The remaining notes are on the crystal's structure and ground state.", "Nearly all the compounds of At and Ra from which the hull is built are copies of like elements' compounds, so a missing competing phase is likelier than usual.", "Spin–orbit coupling, left out unless a result names it, is strong in At. In our r²SCAN tests it raised four astatides' formation energies by 0.2 eV per At atom, lowered KAtF₄'s by as much, and narrowed the astatides' gaps by up to 0.9 eV.", "The ground state's two gaps alone don't show whether spin–orbit coupling has inverted the bands.", "Without spin–orbit coupling, the gap in r²SCAN+rVV10 of a compound of Pb, Bi or Po can be far wider than the real one, as it is in PbTe and Bi₂Te₃.", "With spin–orbit coupling a gap in r²SCAN+rVV10 is usually too narrow, unless the bands are inverted, so it needn't be nearer the real one than the gap without."], "structure": {"cell": {"a": 5.093, "c": 24.869}, "sites": [["Ra", "3a", 0, 0, 0], ["Sr", "3a", 0, 0, 0.4756], ["Bi", "3a", 0, 0, 0.7454], ["At", "3a", 0, 0, 0.2321]], "relaxed_in": "r²SCAN+rVV10", "starting_structure": "a guess, made by putting other elements into another crystal's structure, with its cell estimated from like compounds, by learned potentials and a fit to DFT's volumes"}, "values": {"sites": {"Ra": {"Vzz_1e21_V_per_m2": 6.37, "asymmetry": 0.0}, "Sr": {"Vzz_1e21_V_per_m2": 3.68, "asymmetry": 0.0, "isotope": "87Sr", "quadrupole_coupling_size_MHz": 27.1, "highest_NQR_line_MHz": 4.52}, "Bi": {"Vzz_1e21_V_per_m2": 11.1, "asymmetry": 0.0, "Vzz_axis": "along c", "isotope": "209Bi", "quadrupole_coupling_size_MHz": 113, "highest_NQR_line_MHz": 18.8}, "At": {"Vzz_1e21_V_per_m2": -9.3, "asymmetry": 0.0}}}, "ground_state": {"method": "r²SCAN+rVV10", "program": "dft", "energy_above_hull_meV_per_atom": 18, "magnetic_order": "none"}, "notes_on_the_results": {"notes": ["By Löwdin's projections, Bi's p orbital along the axis of Vzz holds 1.35 electrons, and the two across it 1.35 each on average. These counts move charge from anions to cations, so they compare only between sites with like neighbours, and to about 0.03 electron. In our tests an imbalance of under 0.2 electron followed the gradient poorly."]}, "run_times": {"this_property": ["r²SCAN+rVV10 single point with electric field gradients (4 atoms, 242 k-points, 800 eV cutoff): 1.8 min on 4 vCPUs (Intel Xeon).", "r²SCAN+rVV10 single point (4 atoms, 242 k-points): 60 s on 4 vCPUs (Intel Xeon).", "Together these used 11 vCPU-minutes."]}}